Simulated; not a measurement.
{"formula": "K2Bi2SnS6", "space_group": "C2/m", "property": "refractive index and optical absorption", "method": {"name": "r²SCAN+rVV10 by independent particles, moved to HSE06's gap, without excitons, local fields, phonons or spin–orbit coupling", "program": "dft", "known_error": "In our tests on 54 crystals with direct gaps over 1.2 eV, it missed the refractive index measured below the gap by 3% on average, while Abbe numbers were about a quarter too high, and absorption near the edge was often only half the measured."}, "notes": ["If p, d or f levels of Bi form a band edge, spin–orbit coupling mixes them, which can brighten a weak or forbidden transition, though not one that parity forbids, and can shrink the spread between polarisations.", "The onsets share the error of HSE06's gap. In our tests on 56 compounds of Tl, Pb or Bi, HSE06 without spin–orbit coupling missed the measured gap by 0.5 eV on average, and was usually too wide.", "Coordinates of k are in the reciprocal axes of the conventional cell.", "The remaining notes are on the crystal's structure and ground state.", "With spin–orbit coupling a gap in r²SCAN+rVV10 is usually too narrow, so it needn't be nearer the real one than the gap without."], "caution": "Some of these results are doubtful; see the notes after them.", "structure": {"cell": {"a": 6.916, "b": 11.818, "c": 7.842, "beta": 107.89}, "sites": [["K", "4g", 0, 0.1747, 0], ["Bi", "4h", 0, 0.3318, 0.5], ["Sn", "2c", 0, 0, 0.5], ["S", "4i", 0.2287, 0, 0.299], ["S", "8j", 0.2257, 0.1547, 0.7033]], "relaxed_in": "r²SCAN+rVV10", "starting_structure": "a calculated one from the Alexandria database"}, "values": {"refractive_index_at_long_wavelengths": 2.6, "electronic_permittivity": 6.78, "refractive_index_at_589_nm": 2.86, "refractive_index_at_589_nm_by_polarisation": {"perpendicular to the ab plane": 2.58, "along b": 2.97, "along a": 3.0}, "birefringence_at_long_wavelengths": 0.295, "birefringence_at_589_nm": 0.425, "abbe_number": null, "onset_of_direct_absorption_at_1_per_μm_eV": 2.37, "onset_above_band_gap_eV": 0.4, "onset_of_direct_absorption_at_10_per_μm_eV": 3.28, "direct_absorption_at_589_nm_per_μm": 0, "efficiency_of_an_ideal_solar_cell_0.5_μm_thick_by_direct_absorption_percent": 10.9}, "ground_state": {"method": "r²SCAN+rVV10", "program": "dft", "energy_above_hull_meV_per_atom": 14, "magnetic_order": "none"}, "notes_on_the_results": {"notes": ["Every transition is moved up by 0.46 eV, which makes the least direct gap 2.32 eV, as in HSE06. The band gap in HSE06 is 1.97 eV, and without phonons nothing is absorbed between the two.", "The transition across r²SCAN+rVV10's least direct gap, at the zone-boundary point k = (0.5, 0.5, 0), is weak: its Kane energy 2|p|²/m is 0.05 eV, as a mean over polarisations. The first transition at that point whose mean Kane energy is 1 eV or more lies 1.47 eV higher.", "Some polarisation reaches 1 per μm at 2.34 eV, and at 2.81 eV all of them do, a spread of 0.48 eV. The first polarisation lies along b and the last perpendicular to the ab plane, 90° apart. In between, the strongest absorption falls back to 1.6 per μm, at 2.45 eV.", "Up to 9 eV, the mean ε₂, smoothed by 0.1 eV, has peaks of 17 at 4.5 eV and 6.3 at 7.3 eV.", "The mean index rises by 0.2445 from 656 to 486 nm, for an Abbe number of 7.6, which doesn't count, since the crystal absorbs at or near those wavelengths.", "Sunlight (AM1.5G) offers 15.4 mA/cm² above the band gap of 1.97 eV, of which a film 500 nm thick on a mirror, with no reflection at its front, absorbs 7.2 by direct transitions. With only the radiative loss of a perfect absorber with that gap, a film's efficiency would be 10.9%. With so indirect a gap a real film also absorbs with a phonon's help, as silicon does, and could be far more efficient.", "Spin–orbit coupling, which is left out, narrows the least direct gap by 0.50 eV, and may move the onsets by as much. The absorption at 589 nm could then be much stronger. A solar cell's efficiency could be far from this one.", "The remaining notes are on the crystal's structure and ground state.", "Spin–orbit coupling narrows the gap in r²SCAN+rVV10 little, if at all. In our tests on such compounds of Pb, Bi or Po, that gap was typically 20 to 30% narrower than HSE06's, which may itself be too wide."]}, "run_times": {"this_property": ["HSE06 single point with band energies (11 atoms, 48 k-points, bands at 5 k-points): 38 s on 16 vCPUs (Intel Xeon).", "r²SCAN+rVV10 single point with independent-particle optics (11 atoms, 63 k-points, 104 bands, k·p interpolation between the k-points): 42 s on 4 vCPUs (AMD EPYC).", "r²SCAN+rVV10 single point with independent-particle optics (11 atoms, 63 k-points, 1 k-point for the optics, 21 empty bands): 24 s on 4 vCPUs (AMD EPYC).", "Together these used 15 vCPU-minutes."]}}